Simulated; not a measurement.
{"formula": "SrMgSi", "space_group": "P4/nmm", "property": "relaxed structure and formation energy", "method": {"name": "r²SCAN", "program": "dft", "known_error": "On alloys and other crystals with few anions or none in our tests, it missed measured formation enthalpies by 0.05 eV per atom and volumes by 1.5% on average. Its competing phases and elements may have used any of our builds. Put on one zero, their energies agreed within 0.13 meV per atom in nine of ten, but about one magnetic run in fifty ended in another state."}, "notes": ["A learned potential took the relaxation's first steps, and DFT finished it. No distortion of lower symmetry was looked for, except any that an order of spins or orbitals brings, so the crystal may be unstable against one.", "The hull is built from a list of measured and predicted phases of these elements, in the same method. Most of those were relaxed by a learned potential and then loosely by DFT, which in a few left the potential's cell as it was.", "The formation energy is relative to fcc Sr (ferromagnetic in r²SCAN, unlike the real metal; the moments lower that metal by about 8 meV per Sr atom), hcp Mg and diamond Si."], "caution": "Some of these results are doubtful; see the notes after them.", "structure": {"origin_choice": 2, "cell": {"a": 4.535, "c": 7.536}, "sites": [["Sr", "2c", 0.25, 0.25, 0.3402], ["Mg", "2a", 0.75, 0.25, 0], ["Si", "2c", 0.25, 0.25, 0.7832]], "relaxed_in": "r²SCAN", "before_relaxation": {"source": "a calculated one from the Open Quantum Materials Database", "space_group": "P4/nmm", "origin_choice": 2, "cell": {"a": 4.527, "c": 7.565}, "sites": [["Sr", "2c", 0.25, 0.25, 0.3404], ["Mg", "2a", 0.75, 0.25, 0], ["Si", "2c", 0.25, 0.25, 0.7815]]}}, "values": {"formation_energy_eV_per_atom": -0.477, "energy_above_hull_meV_per_atom": 0, "cohesive_energy_eV_per_atom": 3.2, "band_gap_eV": 0.0, "states_at_fermi_level_per_eV_per_atom": 0.03, "unenhanced_sommerfeld_coefficient_mJ_per_K2_per_mol_of_atoms": 0.07, "density_g_per_cm3": 3.0, "volume_Å3_per_atom": 25.83, "magnetic_order": "none", "dimensions_of_bonding": 3, "is_polar": false, "nearest_neighbours_Å": {"Mg–Si": 2.79, "Sr–Si": 3.34}, "neighbours": {"Sr": "5 Si at 3.34 Å, 4 Mg at 3.42 Å and 4 Sr at 4.01 Å", "Mg": "4 Si at 2.79 Å, 4 Mg at 3.21 Å and 4 Sr at 3.42 Å", "Si": "4 Mg at 2.79 Å and 5 Sr at 3.34 Å"}, "lowest_mixture_of_other_formulas": [{"formula": "Sr3Mg4Si4", "space_group": "Immm", "share_of_atoms": 0.786, "formation_energy_eV_per_atom": -0.417, "structure_is_from": "Alexandria"}, {"formula": "Sr2Si", "space_group": "Pnma", "share_of_atoms": 0.143, "formation_energy_eV_per_atom": -0.463, "structure_is_from": "the Materials Project"}, {"formula": "SrMg2", "space_group": "P6_3/mmc", "share_of_atoms": 0.071, "formation_energy_eV_per_atom": -0.111, "structure_is_from": "the Materials Project"}], "energy_above_that_mixture_meV_per_atom": -76}, "notes_on_the_results": {"notes": ["The states at the Fermi level are averaged over about 0.1 eV. Its bands overlap so little that this average may be what gives it most of them, so they and the Sommerfeld coefficient are only rough.", "Another structure of this formula, one from the Materials Project in space group Pnma, lies 12 meV per atom above the crystal.", "The relaxed crystal is itself among the listed phases, one built by analogy with a form of BaMgSi.", "No moments survive from a start with parallel spins.", "It has no gap, as the valence and conduction bands overlap, by at least 0.14 eV.", "Its bands, in r²SCAN, touch or overlap only slightly, and that functional can close a real gap."]}, "run_times": {"relaxation_and_ground_state": ["The learned potential PET-MAD, first guess at the structure, which DFT may not use (6 atoms): 14 s on 4 vCPUs (AMD EPYC).", "r²SCAN single point, 4 runs (6 atoms): from 7 s (75 k-points, spin-polarised) to 15 s (576 k-points) on 4 vCPUs (AMD EPYC), summing to 39 s.", "r²SCAN relaxation (6 atoms, 256 k-points, 5 steps): 12 s on 4 vCPUs (AMD EPYC).", "r²SCAN single point with band energies, 2 runs (6 atoms, 294 k-points): 9 s (bands at 21 k-points) and 16 s (bands at 129 k-points) on 4 vCPUs (AMD EPYC).", "r²SCAN single point with band energies (6 atoms, 294 k-points, bands at 458 k-points): 8 s on 16 vCPUs (AMD EPYC).", "Together these used 8.1 vCPU-minutes."]}}